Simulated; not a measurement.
{"fragment": "COOH", "formula": "CHO2", "face": "W(110)", "about": "Part of a network of reactions for the thermal atomic layer deposition of W on itself. The slab was cut from the crystal at rev-vdW-DF2's lattice (a = 3.172 Å), and is 6.7 Å thick, with its lowest 50% of atoms held. In rev-vdW-DF2's tests of this slab with Cl, CO and an adatom, a finer k-mesh than the energies' moved an energy of adsorption by up to 0.04 eV (2.1%), a wider cell (where the site was the same) by 0.010 eV (0.5%), and more held layers by 0.02 eV (0.8%), where the percentages are of those energies' mean size.", "method": "Plane-wave PAW DFT. rev-vdW-DF2 made the structures and vibrations, from starts that learned potentials proposed, and r²SCAN+rVV10, optB88-vdW and RPBE are single points on those structures. optB88-vdW is close kin to rev-vdW-DF2, so their agreement shows little, and RPBE has no dispersion, so it binds large fragments too weakly. A star marks what is adsorbed. Each fragment is alone in its cell on a clean face, where a film that grows is crowded and rough. Energies are electronic, with no zero-point energy unless they say so. The slab is W64, with its lowest 32 atoms held, in a cell of 1.14 nm² by 22.5 Å, with a dipole correction. Its k-mesh is 3×3 for structures and 3×3 for energies, which are extrapolated from a Gaussian smearing of 0.2 eV. Each energy had a search for lower electronic states. rev-vdW-DF2's also tested for a magnet, and the other methods have spin only where it found one. Free molecules and solids were relaxed in rev-vdW-DF2 too, in cells and meshes of their own, and each method has one cutoff for them and the slab. Atoms count as bonded within 1.22 times the sum of their covalent radii plus 0.1 Å, and hollows of different stacking aren't told apart. Wavenumbers are with the slab held still, so by the reduced mass the stretch of a bond to one of its atoms is too low, by up to about half where that atom is much the lighter.", "search": "The learned potential PET-MAD relaxed 112 starts, which were made by docking it at random sites. It then tried 64 changes to the lowest. Another learned potential relaxed 144 more starts. DFT relaxed 5 of the proposed structures.", "known_errors": ["Against 9 binding energies of H, O and small molecules on Ru, Rh and Ir, derived from measurements, the mean absolute error was 0.33 eV (29% of the mean size) in rev-vdW-DF2, 0.49 (43%) in r²SCAN+rVV10, 0.33 (29%) in optB88-vdW and 0.29 (25%) in RPBE. In rev-vdW-DF2, all of them were too strong. RPBE's error is mostly that of NH₃ and two alkanes, which it binds too weakly or not at all. In rev-vdW-DF2, 7 differences between them of over 0.2 eV (0.61 on average) were 25% off, and 100% had the right sign. So rev-vdW-DF2 missed our pass mark (0.2 eV and 25%, with differences under 50% off and 85% right in sign). Trends between faces are barely tested. No measured case had a halogen, a precursor or a large ligand, or was on Mo or a compound.", "A random 75 early fragments were searched again, about three times as hard and from another seed. In rev-vdW-DF2 that found a state over 0.1 eV lower (3% of a mean formation energy) in 6 of them, by at most 0.8 eV. The larger ones among them had had about 50 to 65 starts on PET-MAD, where later ones have 112."], "first_starts_that_became_something_else_on_PET-MAD": {"CO* + OH*": 11}, "formation_energy_eV": {"reaction": "2 H2O(g) + CH4(g) → COOH* + 3.5 H2(g)", "rev-vdW-DF2": 0.47, "r²SCAN+rVV10": 0.49, "optB88-vdW": 0.44, "RPBE": 1.41, "range": "0.97 eV, 138% of their mean size (0.05 eV without RPBE)", "signs": "agree"}, "in_rev-vdW-DF2": {"bonded": "O to 2 W; C to 2 W", "bonds_to_the_slab_Å": {"O1–W(s)": [2.15, 2.18], "C2–W(s)": [2.11, 2.59]}, "own_bonds_Å": {"O1–C2": 1.37, "C2–O3": 1.35, "O3–H4": 0.98}, "bader_charge_e": -0.95, "bader_charges_e": {"O1": -1.11, "C2": 0.66, "O3": -1.07, "H4": 0.57}, "work_function_eV": {"clean": 5.02, "with_it": 4.96}, "d_band_centre_of_the_bonded_atoms_when_clean_eV": 0.0, "largest_move_of_a_slab_atom_Å": 0.09, "wavenumbers_cm-1": "58 165 243 274 344 430 526 658 952 1165 1257 3580", "poses_and_their_eV_above_it_on_the_structures_mesh": [["O to 2 W; C to 2 W", 0.0], ["O to 3 W; C to 3 W", 0.09], ["O to 1 W; C to 2 W", 0.26]], "structure_Å": "O1 0.00 0.00 1.70; C2 0.22 -1.36 1.72; O3 0.67 -1.72 2.94; H4 0.77 -2.69 2.93; W(s) -1.42 0.31 0.07; W(s) 1.37 0.27 0.05; W(s) -0.52 -2.39 0.04"}, "run_times": ["a search for a fragment's poses with the learned potential PET-MAD (68 atoms): 405 s on 16 vCPUs (Intel Xeon).", "relaxations with a learned potential, and not DFT (68 atoms): 17 s on one shared H100.", "rev-vdW-DF2 relaxation of a slab, 6 runs (64 to 68 atoms): 78 to 462 s each on 16 vCPUs (AMD EPYC, Intel Xeon).", "rev-vdW-DF2 single point on a slab, with a search for lower electronic states, 4 runs (64 to 68 atoms): 35 to 894 s each on 16 vCPUs (AMD EPYC, Intel Xeon).", "r²SCAN+rVV10 single point on a slab, with a search for lower electronic states, 2 runs (64 to 68 atoms): 196 to 553 s each on 16 vCPUs (Intel Xeon).", "optB88-vdW single point on a slab, with a search for lower electronic states, 2 runs (64 to 68 atoms): 66 to 75 s each on 16 vCPUs (AMD EPYC, Intel Xeon).", "RPBE single point on a slab, with a search for lower electronic states, 2 runs (64 to 68 atoms): 36 to 86 s each on 16 vCPUs (AMD EPYC, Intel Xeon).", "rev-vdW-DF2 force constants of an adsorbate by finite differences in the DFT code (68 atoms): 1,210 s on 16 vCPUs (AMD EPYC)."]}